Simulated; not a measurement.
{"formula": "TlBaPuCl6", "space_group": "P-31c", "property": "magnetic ground state among collinear orders", "method": {"name": "r²SCAN+rVV10", "program": "dft", "known_error": "On compounds of Ce, Yb and the actinides in our tests, it told rightly whether a magnet has a net moment or is an antiferromagnet in 29 of 41, and gave moments to 30 of 43 that have no magnetic order."}, "notes": ["The moments are spins alone, and a site's is that within a sphere whose radius is about 0.4 of its atom's shortest bond.", "The values with spin–orbit coupling rest on a further run, with no atom moved and the spins started along c. All the others leave it out. A small change in an actinide's spin doesn't show that the coupling matters little.", "A partly filled 5f shell has several states in r²SCAN, and a calculation can end in one that is up to 0.1 eV per atom above the lowest, with another gap and another ranking of the magnetic orders.", "The moments on plutonium are the spins alone, without the orbital moment, which opposes the spin and is usually as large or larger. The real moments on plutonium, and their order, may be quite different, or they may vanish. With five 5f electrons plutonium's real moment is about 1 μB at most, and with six it is zero, so a larger spin here doesn't mean a larger real moment.", "r²SCAN puts the filled 5f levels of plutonium too high and the empty ones too low, so the real gap may be much wider than r²SCAN's, as it was by 1.5 to 2 eV in our tests of three dioxides.", "With spin–orbit coupling a gap in r²SCAN+rVV10 is usually too narrow, so it needn't be nearer the real one than the gap without."], "caution": "Some of these results are doubtful; see the notes after them.", "values": {"magnetic_order": "ferromagnetic", "kind_of_order_is_decided_in_this_method": false, "net_moment_μB_per_formula_unit": 5.0, "magnetisation_T": 0.19, "site_moments_μB": {"Pu": 4.71}, "with_spin_orbit": {"sizes_of_spin_moments_μB": {"Pu": 4.54}, "net_spin_moment_μB_per_formula_unit": 4.85}, "without_it_on_the_same_k_points": {"sizes_of_spin_moments_μB": {"Pu": 4.71}, "net_spin_moment_μB_per_formula_unit": 5.0}, "list_of_orders_from_another_structure_or_filling": [{"order": "parallel spins", "energy_meV_per_magnetic_atom": 0}, {"order": "spins opposed in none of the Pu–Pu pairs at 7.42 Å and all at 7.44 Å", "energy_meV_per_magnetic_atom": 0.1}, {"order": "spins opposed in all of the Pu–Pu pairs at 7.42 Å and none at 7.44 Å", "energy_meV_per_magnetic_atom": 0.1}, {"order": "spins opposed in half of the Pu–Pu pairs at 7.42 Å and half at 7.44 Å", "energy_meV_per_magnetic_atom": 0.2}]}, "structure": {"cell": {"a": 7.759, "c": 11.857}, "sites": [["Tl", "2b", 0, 0, 0], ["Ba", "2c", "1/3", "2/3", 0.25], ["Pu", "2d", "2/3", "1/3", 0.25], ["Cl", "12i", 0.0332, 0.3764, 0.6257]], "relaxed_in": "r²SCAN+rVV10", "starting_structure": "a calculated one from the Alexandria database"}, "ground_state": {"method": "r²SCAN+rVV10", "program": "dft", "energy_above_hull_meV_per_atom": 111}, "notes_on_the_results": {"notes": ["By their coarse meshes of k-points, the list's energies can be several meV off.", "The runs in the list of orders had another structure, spin state or filling of the orbitals than the ground state, so their energies don't measure the coupling of its spins.", "The magnetic order is undecided, since the lowest states are too close to rank with confidence. One of them has opposed spins and no net moment, and the values are for another. The spins lie 7.4 Å or more apart and hardly couple, so they would be paramagnetic at all but the lowest temperatures.", "This is the lowest state found from 18 collinear starts. The list's distances and energies, per Pu, are from rougher runs with fewer k-points, on one structure close to the final one. With the two compared states relaxed and with the full k-points, the best other state (spins opposed in half of the pairs at 7.42 Å and half at 7.44 Å) lies within 0.1 meV per Pu of it. The list leaves out further states, from +0.5 up.", "Parallel spins gain 277 meV per Pu on leaving the crystal's symmetry, under which the electrons share a degenerate level's orbitals equally. That comes from filling some of those orbitals rather than others, together with the distortion, and mostly from the filling if the atoms hardly move.", "Spin–orbit coupling, which the search of orders leaves out, splits an f shell's levels by itself, so the real crystal may gain nothing by distorting.", "A distortion to a lower symmetry strains the crystal by up to 0.5% and shifts atoms by up to 0.01 Å, which is averaged out in the structure that is given."]}}